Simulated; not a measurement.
{"formula": "Zr2Mo", "space_group": "C2/m", "property": "orbital make-up of the electronic states", "method": {"name": "r²SCAN, with Löwdin's projections of the states", "program": "our DFT code", "known_error": "In our tests on 61 crystals, our DFT code and VASP agreed within 0.05 eV on a centre and 1 point on a share nine times in ten, but another choice of orbitals often changes a share by 10 to 60% of itself, and typically moves a centre by 0.1 eV, or by 0.3 for an early metal's d and 0.7 for a metal's p."}, "notes": ["Our DFT code projects the states on free atoms' orbitals, made orthogonal by Löwdin's method, and our own script averages over energy, so counts and shares are approximate.", "A shell's centre is the mean energy of the middle 80% of its filled states, over all its element's atoms, and its marks are the means around their 10% and 90% points. Its count includes its share of the bonds, so a formally empty shell has one too.", "Energies are from the Fermi level, and states are counted down to −17 eV. A shell may have gaps between its marks, so its centre is a mean and needn't be a level. Weight in a distant band can pull a mark far out, and the centre too.", "Densities of states are of both spins, and are converged to about 5%, except beside narrow peaks and in dips. Those at the Fermi level are averaged over about 0.1 eV, so beside a steep edge they take in its tail.", "The rest of the states lies in shells that aren't named, such as most elements' outer s, or in no orbital, as between the atoms. Most metals' empty p shells aren't projected on, so their neighbours' counts and shares take in part of that weight."], "caution": "The crystal's structure or ground state is in some doubt; see the notes after the results.", "values": {"filled_shells": {"Zr 4d": {"electrons_per_atom": 3.0, "centre_eV": -1.58, "lower_mark_eV": -3.0, "upper_mark_eV": -0.3}, "Mo 4d": {"electrons_per_atom": 5.4, "centre_eV": -1.54, "lower_mark_eV": -2.9, "upper_mark_eV": -0.4}}, "states_at_the_fermi_level_per_eV_per_atom": 1.08, "mean_states_per_eV_per_atom_in_ranges_from_the_fermi_level": {"−1.5 to 0 eV": 1.48, "−0.3 to 0 eV": 1.17, "0 to 0.3 eV": 1.14, "0 to 1.5 eV": 0.76}, "shares_at_the_fermi_level_percent": {"Zr 4d": 54, "Mo 4d": 33, "the rest": 14}, "states_at_the_fermi_level_per_eV_per_atom_of_its_element": {"Zr 4d": 0.87, "Mo 4d": 1.06}}, "structure": {"cell": {"a": 4.792, "b": 4.804, "c": 5.762, "beta": 112.27}, "sites": [["Zr", "4i", 0.3457, 0, 0.7066], ["Mo", "2a", 0, 0, 0]], "relaxed_in": "r²SCAN", "starting_structure": "a calculated one from the Alexandria database"}, "ground_state": {"method": "r²SCAN", "program": "our DFT code", "energy_above_hull_meV_per_atom": 101, "magnetic_order": "ferromagnetic"}, "notes_on_the_results": {"notes": ["Within 1.5 eV of the Fermi level the density of states, per eV and atom and averaged over about 0.1 eV, is highest (2.14) at −1.40 eV. It stays above half of that from −1.63 to +0.03 eV, which reaches beyond those 1.5 eV. Within 1.5 eV of the Fermi level it is lowest (0.45) at +1.15 eV.", "The remaining notes are on the crystal's structure and ground state.", "DFT often gives a metal weak moments that the real one lacks, so this one's may not be real."]}, "run_times": {"this_property": ["Our DFT code, r²SCAN single point with density of states, 2 runs (3 atoms, 847 k-points, 5,200-point k-mesh for the density of states, spin-polarised): 28 to 31 s each on 16 vCPUs (Intel Xeon)."]}}